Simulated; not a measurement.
{"formula": "K3Ta3O6(BO3)2", "space_group": "P-62m", "property": "surface energy and band edges", "of": {"face": "(1 0 -1 1)", "terminations": ["O (out of KO3), with OB at 0.62 Å beneath it as cut", "KO2 (out of KO3), with OB at 0.61 Å beneath it as cut"]}, "method": {"name": "r²SCAN on a slab", "program": "dft"}, "notes": ["The cut shares one plane's atoms unevenly between the two sides, and a face that ends in a whole plane can have very different values.", "The cut breaks 22.5 K–O (2.78 to 3.14 Å), 4.0 Ta–O (1.96 Å) and 2.7 B–O (1.37 Å) bonds per nm², for the two new faces together.", "The slab's two sides differ, so its energy and stress are their means, and any pair of numbers is in the order of the terminations.", "The slab is bare and stoichiometric. A learned potential (PET-OMat) chose its cut.", "The values leave out spin–orbit coupling.", "The remaining notes are on the crystal's structure and ground state.", "In a wide-gap oxide of Ti, V, Nb, Ta, Mo or W, the gap in r²SCAN is typically 0 to 15% below the measured edge of absorption, by our tests."], "caution": "Some of these results are doubtful; see the notes after them.", "structure": {"cell": {"a": 8.804, "c": 3.904}, "sites": [["K", "3f", 0.4045, 0, 0], ["Ta", "3g", 0.7537, 0, 0.5], ["B", "2d", "1/3", "2/3", 0.5], ["O", "3f", 0.7367, 0, 0], ["O", "3g", 0.1802, 0, 0.5], ["O", "6k", 0.1879, 0.6846, 0.5]], "relaxed_in": "r²SCAN", "starting_structure": "a measured one from the Crystallography Open Database", "slab": {"atoms": 100, "thickness_A": 17.4, "surface_cell": {"a": 8.8, "b": 9.63, "gamma": 62.8}}}, "values": {"mean_surface_energy_J_per_m2": null, "ionisation_energy_eV": null, "electron_affinity_eV": null}, "ground_state": {"method": "r²SCAN", "program": "dft", "energy_above_hull_meV_per_atom": 0, "magnetic_order": "none"}, "notes_on_the_results": {"notes": ["As cut, the slab has an electric field inside, from a polar cut or from charge that passes between its sides, and it wasn't relaxed. Another termination of this face needn't have one. Such a field tilts a slab's levels, and makes its energy depend on its thickness. So its figures are unreliable, and none is given as a value."], "on_the_method": {"known_error": "None applies, since it gives no value."}}, "run_times": {"this_property": ["The learned potential PET-OMat, first guess at the structure, which DFT may not use (20 atoms): 8 s on 4 vCPUs (Intel Xeon).", "The learned potential PET-OMat, screening and relaxations of candidate slabs, 4 runs (at most 128 atoms): from 2.6 min (1 face) to 11 min (9 faces) on 16 vCPUs, summing to 28 min.", "r²SCAN single point, 16 runs: from 16 s (20 atoms, 833 k-points) to 5.0 min (100 atoms, 42 k-points, cell with vacuum) on 16 vCPUs, summing to 27 min.", "r²SCAN single point, 2 runs: 16 s (20 atoms, 72 k-points) and 31 s (40 atoms, 8 k-points, cell with vacuum) on 4 vCPUs (Intel Xeon).", "r²SCAN single point, 3 runs (20 atoms): from 8 s to 60 s (both of those: 63 k-points) on 4 vCPUs, summing to 88 s.", "r²SCAN relaxation in a fixed cell, 5 runs (cell with vacuum): from 29 s (40 atoms, 10 k-points, 8 steps) to 2.8 min (100 atoms, 30 k-points, 9 steps) on 16 vCPUs (AMD EPYC), summing to 5.5 min.", "r²SCAN single point with band energies (60 atoms, 18 k-points, bands at 26 k-points, cell with vacuum): 60 s on 16 vCPUs (Intel Xeon).", "r²SCAN single point with band energies, 2 runs (20 atoms, bands at 1 k-point): 13 s (45 k-points) and 16 s (54 k-points) on 4 vCPUs (Intel Xeon).", "HSE06 single point with band energies (20 atoms, 45 k-points, bands at 1 k-point): 24 s on 16 vCPUs (AMD EPYC).", "HSE06 single point, 2 runs (cell with vacuum): 80 s (40 atoms, 8 k-points) and 4.5 min (60 atoms, 12 k-points) on 16 vCPUs (AMD EPYC).", "Together these used 18 vCPU-hours.", "These runs were for 5 cuts of its faces together."]}}